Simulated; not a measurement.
{"formula": "SrAu4Zn2", "space_group": "I4/mmm", "property": "plasma frequency and Fermi velocity", "method": {"name": "r²SCAN", "program": "The DFT code and BoltzTraP2 26.3.1", "known_error": "In our tests on 28 metals, its plasma frequencies missed the measured ones by 13% in the median and were mostly too high, most of all in the magnets Fe and FeSn, at 1.7 and 2.6 times the measured."}, "notes": ["BoltzTraP2 interpolated the bands from 2415 irreducible k-points. The sums over the Fermi surface are at 300 K, without spin–orbit coupling. The plasma frequency is Drude's, unscreened. All electrons are taken to have one mean free path λ, which isn't calculated. Correlations that make electrons heavier are left out."], "structure": {"cell": {"a": 7.067, "c": 5.348}, "sites": [["Sr", "2a", 0, 0, 0], ["Au", "8h", 0.3024, 0.3024, 0], ["Zn", "4d", 0, 0.5, 0.25]], "relaxed_in": "r²SCAN", "starting_structure": "a calculated one from the Alexandria database"}, "values": {"plasma_frequency_eV": 5.25, "rms_fermi_velocity_1e5_m_per_s": 8.44, "resistivity_times_mean_free_path_1e-16_ohm_m2": 17.2, "lowest_plasma_frequency_eV": 5.19, "highest_plasma_frequency_eV": 5.38, "resistivity_times_mean_free_path_along_best_axis_1e-16_ohm_m2": 17.2, "resistivity_times_mean_free_path_along_worst_axis_1e-16_ohm_m2": 17.3}, "ground_state": {"method": "r²SCAN", "program": "dft", "energy_above_hull_meV_per_atom": 31, "magnetic_order": "none"}, "notes_on_the_results": {"notes": ["The plasma frequency is 5.19 eV in the ab plane and 5.38 along c, with a root mean square of 5.25. On their own k-mesh, these sums have 0.28 states per eV and atom at the Fermi level.", "The resistivity times λ is 17.2 × 10⁻¹⁶ Ω m² in the ab plane and 17.3 along c, with a harmonic mean of 17.2."]}, "run_times": {"this_property": ["r²SCAN single point with band energies, 2 runs (7 atoms, 320 k-points): 16 s (bands at 75 k-points) and 19 s (bands at 150 k-points) on 4 vCPUs (AMD EPYC).", "r²SCAN single point with band energies, 8 runs (7 atoms, 320 k-points): from 11 s (bands at 943 k-points) to 19 s (bands at 1,208 k-points) on 16 vCPUs (AMD EPYC), summing to 2.0 min.", "BoltzTraP2, band interpolation and Boltzmann transport, 5 runs (7 atoms, 5 bands): from 9 s (75 irreducible k-points) to 72 s (2,415 irreducible k-points) on 4 vCPUs (AMD EPYC), summing to 2.0 min.", "Together these used 43 vCPU-minutes."]}}